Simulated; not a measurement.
{"formula": "Li4BiNiO6", "space_group": "C2", "property": "magnetic ordering temperature, exchange couplings and magnons", "method": {"name": "r²SCAN+U (U = 2.4 eV on Ni) fit to collinear orders' energies, with a classical Monte Carlo", "program": "The DFT code and UppASD 6.0.2", "known_error": "On oxides and fluorides with a U it was mostly too low, and came within a quarter of the measured ordering temperature for 7 of 9 in our first test but only 1 of 11 in a second, where it gave 0.1 to 2 times the measured one, and it was far too high for a ferromagnetic iodide."}, "notes": ["These values belong to the calculated collinear order, which may well not be the real one, and another order would have others.", "The couplings are from the energies of collinear orders, with the relaxed crystal held. 10 runs were made, in cells of up to 24 atoms. The k-meshes have 84 to 108 points.", "They are fitted to E = −Σ J e·e over pairs of unit vectors, so a positive J favours parallel spins. There are 5 couplings, out to 6.7 Å, which take in those of longer bonds. They have as many terms as there are energies, so nothing tests the fit.", "The model leaves out anisotropy, which can hold a collinear order against a small gain.", "The Curie–Weiss temperature is much rougher than an ordering temperature, and can have the wrong sign where couplings compete.", "A coupling's neighbours are the number of such pairs that an atom of its first site has, on average.", "With the same couplings, quantum spins S would have mean-field and Curie–Weiss temperatures (S + 1)/S times as large as these classical ones.", "With a U the couplings and magnons may still be too strong. Classical spins order too low, which can hide that in the temperature.", "The values leave out spin–orbit coupling.", "The remaining notes are on the crystal's structure and ground state.", "In our tests on oxides, the gap in r²SCAN with a U missed measured ones by 0.5 eV on average, and was about as often too wide as too narrow.", "r²SCAN+U can choose the wrong magnetic order, or give one to a crystal that really has none."], "caution": "Some of these results are doubtful; see the notes after them.", "structure": {"cell": {"a": 5.133, "b": 9.134, "c": 5.103, "beta": 107.76}, "sites": [["Li", "2a", 0, 0, 0], ["Li", "2a", 0, 0.3136, 0], ["Li", "2a", 0, 0.6878, 0], ["Li", "2b", 0, 0.1636, 0.5], ["Bi", "2b", 0, 0.4997, 0.5], ["Ni", "2b", 0, 0.8293, 0.5], ["O", "4c", 0.2313, 0.8321, 0.277], ["O", "4c", 0.2328, 0.6664, 0.7418], ["O", "4c", 0.2428, 0.9802, 0.7416]], "relaxed_in": "r²SCAN+U (U = 2.4 eV on Ni)", "starting_structure": "a calculated one from the Open Quantum Materials Database"}, "values": {"neel_temperature_K": null, "mean_field_temperature_K": null, "curie_weiss_temperature_K": -2.3, "model_keeps_the_order": false, "magnon_bandwidth_meV": null, "mean_spins_with_what_they_induce_μB": {"Ni": 1.0}, "chief_couplings": [{"pair": "Ni–Ni", "distance_Å": 5.1, "neighbours": 2, "spins": "parallel", "J_meV": -0.12}, {"pair": "Ni–Ni", "distance_Å": 5.13, "neighbours": 2, "spins": "opposed", "J_meV": -0.28}, {"pair": "Ni–Ni", "distance_Å": 5.24, "neighbours": 4, "spins": "half opposed", "J_meV": 0.09}, {"pair": "Ni–Ni", "distance_Å": 6.03, "neighbours": 2, "spins": "opposed", "J_meV": -0.5}, {"pair": "Ni–Ni", "distance_Å": 6.74, "neighbours": 4, "spins": "half opposed", "J_meV": 0.21}]}, "ground_state": {"method": "r²SCAN+U", "program": "dft", "energy_above_hull_meV_per_atom": 6, "magnetic_order": "antiferromagnetic", "kind_of_order_is_decided_in_this_method": false}, "notes_on_the_results": {"notes": ["All of one atom's couplings add up to: Ni +1.32 meV. In such a sum each counts as positive where it favours this order. In the model, parallel spins lie 0.96 meV per spin above this order, with the structure held.", "Cooled in UppASD, the model ends in a spiral or canted state, 0.22 meV per spin below this order. That gain is 25.2% of the cooled state's energy. In that state the Ni–Ni pairs at 6.03 Å that are opposed in this order have a mean cosine of −0.76, and the Ni–Ni pairs at 6.74 Å that are opposed in this order have a mean cosine of +0.85.", "In a classical Monte Carlo (UppASD) the cooled state orders at 4.3 K, against 6.8 K in mean field. Since that state isn't the collinear order that was calculated, neither of its temperatures is given as a value.", "The remaining notes are on the crystal's structure and ground state.", "The magnetic order is undecided, since the lowest states are too close to rank with confidence.", "The gap depends on the order: in r²SCAN+U and on the same k-points, another state, with a net moment of 1.0 μB per formula unit, has a gap that is 0.26 eV narrower."]}, "run_times": {"this_property": ["r²SCAN+U single point, 10 runs (24 atoms, spin-polarised): from 8 s (84 k-points) to 62 s (90 k-points) on 16 vCPUs, summing to 3.9 min.", "UppASD, classical Heisenberg Monte Carlo temperature scan with the model's ground state (2 spins and 14 couplings per cell, supercells of some thousands of spins): 21 s on 16 vCPUs (AMD EPYC).", "Together these used 68 vCPU-minutes."]}}